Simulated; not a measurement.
{"formula": "BaZnSbF7", "space_group": "P2_1/c", "property": "orbital make-up of the electronic states", "method": {"name": "r²SCAN, with Löwdin's projections of the states", "program": "our DFT code", "known_error": "In our tests on 61 crystals, our DFT code and VASP agreed within 0.05 eV on a centre and 1 point on a share nine times in ten, but another choice of orbitals often changes a share by 10 to 60% of itself, and typically moves a centre by 0.1 eV, or by 0.3 for an early metal's d and 0.7 for a metal's p."}, "notes": ["Our DFT code projects the states on free atoms' orbitals, made orthogonal by Löwdin's method, and our own script averages over energy, so counts and shares are approximate.", "A shell's centre is the mean energy of the middle 80% of its filled states, over all its element's atoms, and its marks are the means around their 10% and 90% points. Its count includes its share of the bonds, so a formally empty shell has one too.", "What a shell has below the lowest energy that is counted, as in the 2s bands of N, O and F, is left out, so its count can be short.", "In our tests against measurement (in arXiv:1505.05245 and arXiv:2007.11150), r²SCAN put the d states of Zn and Cd 1.6 to 3.2 eV too high.", "Energies are from the valence-band top, and states are counted down to −12 eV, or −17 for Ba 5p, Zn 3d and Sb 5s. A shell may have gaps between its marks, so its centre is a mean and needn't be a level. Weight in a distant band can pull a mark far out, and the centre too.", "The shares of the highest filled and the lowest empty state are means over any states that are degenerate with them. Those within 0.3 eV can differ, since a flatter band nearby can outweigh that state.", "The rest of the states lies in shells that aren't named, such as most elements' outer s, or in no orbital, as between the atoms. Most metals' empty p shells aren't projected on, so their neighbours' counts and shares take in part of that weight.", "The empty d shell of Ba is projected on for the shares, and not for the counts.", "The d shell of Ba is wide enough to take in part of the neighbours' states, so its weight in the filled states can be too high.", "These states are calculated without spin–orbit coupling, which would split Ba 5p and Sb 5p.", "The remaining notes are on the crystal's structure and ground state.", "The gap of a halide in r²SCAN is typically 25 to 35% too narrow, by our tests."], "caution": "The crystal's structure or ground state is in some doubt; see the notes after the results.", "values": {"filled_shells": {"Ba 5p": {"electrons_per_atom": 6.0, "centre_eV": -10.55, "lower_mark_eV": -10.7, "upper_mark_eV": -9.8}, "Zn 3d": {"electrons_per_atom": 10.0, "centre_eV": -4.01, "lower_mark_eV": -5.4, "upper_mark_eV": -1.8}, "Sb 5s": {"electrons_per_atom": 1.7, "centre_eV": -5.23, "lower_mark_eV": -8.6, "upper_mark_eV": -0.2}, "Sb 5p": {"electrons_per_atom": 1.1, "centre_eV": -4.54, "lower_mark_eV": -5.8, "upper_mark_eV": -0.8}, "F 2p": {"electrons_per_atom": 5.7, "centre_eV": -3.54, "lower_mark_eV": -5.6, "upper_mark_eV": -2.0}}, "shares_within_0.3_eV_of_the_valence_band_top_percent": {"F 2p": 55, "Sb 5s": 32, "Sb 5p": 8, "Zn 3d": 2, "Ba 5d": 1, "the rest": 2}, "shares_within_0.3_eV_of_the_conduction_band_bottom_percent": {"Sb 5p": 58, "F 2p": 15, "Ba 5d": 5, "Sb 5s": 1, "the rest": 21}, "shares_of_the_highest_filled_state_percent": {"F 2p": 57, "Sb 5s": 30, "Sb 5p": 8, "Zn 3d": 2, "Ba 5d": 1, "the rest": 1}, "shares_of_the_lowest_empty_state_percent": {"Sb 5p": 59, "F 2p": 15, "Ba 5d": 7, "Sb 5s": 1, "the rest": 19}}, "structure": {"cell": {"a": 5.329, "b": 11.173, "c": 9.878, "beta": 94.02}, "sites": [["Ba", "4e", 0.2412, 0.1582, 0.0358], ["Zn", "4e", 0.1998, 0.6497, 0.7853], ["Sb", "4e", 0.2792, 0.5774, 0.1412], ["F", "4e", 0.0028, 0.6967, 0.2217], ["F", "4e", 0.1423, 0.5668, 0.6158], ["F", "4e", 0.1376, 0.1219, 0.6341], ["F", "4e", 0.3151, 0.7279, 0.9546], ["F", "4e", 0.3568, 0.0076, 0.3649], ["F", "4e", 0.345, 0.5305, 0.3369], ["F", "4e", 0.4836, 0.7736, 0.7098]], "relaxed_in": "r²SCAN", "starting_structure": "a calculated one from the Materials Project"}, "ground_state": {"method": "r²SCAN", "program": "our DFT code", "energy_above_hull_meV_per_atom": 54, "magnetic_order": "none"}, "notes_on_the_results": {"notes": ["The highest energy at which Ba 5p holds most of the states is −10.44 eV, and the next band begins 1.70 eV above that.", "The remaining notes are on the crystal's structure and ground state.", "The crystal's relaxation moved far from the starting structure."]}, "run_times": {"this_property": ["Our DFT code, r²SCAN single point with density of states, 2 runs (40 atoms, 45 k-points, 330-point k-mesh for the density of states): 70 s to 2.9 min each on 16 vCPUs.", "Of these, the runs added for the analysis of the shells (methods run: r²SCAN) used 19 vCPU-minutes.", "Of these, the runs added for the analysis of the band edges (methods run: r²SCAN) used 46 vCPU-minutes.", "A calculation may also rest on runs that weren't added for it."]}}